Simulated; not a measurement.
{"formula": "Y4TeS2", "space_group": "R-3m", "property": "plasma frequency and Fermi velocity", "method": {"name": "r²SCAN+rVV10", "program": "The DFT code and BoltzTraP2 26.3.1", "known_error": "In our tests on 28 metals, its plasma frequencies missed the measured ones by 13% in the median and were mostly too high, most of all in the magnets Fe and FeSn, at 1.7 and 2.6 times the measured."}, "notes": ["BoltzTraP2 interpolated the bands from 338 irreducible k-points. The sums over the Fermi surface are at 300 K, without spin–orbit coupling. The plasma frequency is Drude's, unscreened. All electrons are taken to have one mean free path λ, which isn't calculated. Correlations that make electrons heavier are left out.", "These are the figures of the magnetic order that is given, and can change much with that order."], "caution": "The crystal's structure or ground state is in some doubt; see the notes after the results.", "structure": {"cell": {"a": 3.963, "c": 39.224}, "sites": [["Y", "6c", 0, 0, 0.1294], ["Y", "6c", 0, 0, 0.2803], ["Te", "3a", 0, 0, 0], ["S", "6c", 0, 0, 0.4234]], "relaxed_in": "r²SCAN+rVV10", "starting_structure": "a calculated one from the Alexandria database"}, "values": {"plasma_frequency_eV": 1.65, "rms_fermi_velocity_1e5_m_per_s": 2.83, "resistivity_times_mean_free_path_1e-16_ohm_m2": 55.9, "lowest_plasma_frequency_eV": 1.01, "highest_plasma_frequency_eV": 1.89, "resistivity_times_mean_free_path_along_best_axis_1e-16_ohm_m2": 42.6, "resistivity_times_mean_free_path_along_worst_axis_1e-16_ohm_m2": 150, "spin_polarisation_of_current_percent": 26}, "ground_state": {"method": "r²SCAN+rVV10", "program": "dft", "energy_above_hull_meV_per_atom": 39, "magnetic_order": "ferromagnetic", "kind_of_order_is_decided_in_this_method": false}, "notes_on_the_results": {"notes": ["The plasma frequency is 1.89 eV in the ab plane and 1.01 along c, with a root mean square of 1.65.", "The resistivity times λ is 42.6 × 10⁻¹⁶ Ω m² in the ab plane and 150 along c, with a harmonic mean of 55.9.", "The mean plasma frequency is 1.31 eV for the majority spin and 1.00 eV for the minority spin, which add in squares. In these sums the two spins have 0.25 and 0.08 states per eV and atom, with root-mean-square velocities of 2.58 and 3.47 × 10⁵ m/s. With one relaxation time, the current's spin polarisation is 26%, in favour of the majority spin.", "The remaining notes are on the crystal's structure and ground state.", "The magnetic order is undecided, since the lowest states are too close to rank with confidence. DFT often gives a metal weak moments that the real one lacks, so this one's may not be real."]}, "run_times": {"this_property": ["r²SCAN+rVV10 single point with band energies, 5 runs (7 atoms, 675 k-points, spin-polarised): from 8 s (bands at 49 k-points) to 23 s (bands at 320 k-points) on 16 vCPUs (AMD EPYC), summing to 86 s.", "BoltzTraP2, band interpolation and Boltzmann transport, 3 runs (7 atoms): from 4 s (10 bands, 338 irreducible k-points) to 6 s (10 bands, 140 irreducible k-points) on 4 vCPUs (Intel Xeon), summing to 15 s.", "Together these used 24 vCPU-minutes."]}}